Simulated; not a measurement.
{"formula": "Cd2SnO4", "space_group": "Pbam", "property": "relaxed structure and ground state", "method": {"name": "LAK", "program": "VASP 6.6.1", "in_general": "The crystal is relaxed with density functional theory in VASP, a plane-wave PAW code, using LAK, a meta-GGA functional, with spin. DFT starts from a learned potential's guess (PET-MAD or PET-OMat) where that lies near the starting structure, and from the starting structure too where the guess goes far. A few collinear magnetic orders are tried wherever a moment survives, and the relaxation keeps the starting symmetry unless such an order lowers it. All this is at 0 K, for perfectly ordered crystals, without zero-point energy, spin–orbit coupling, a Hubbard U or long-range dispersion forces. VASP gives the energies, forces and stresses, and our own optimiser moves the atoms and the cell, with the stress corrected for the finite cutoff."}, "structure": {"cell": {"a": 5.643, "b": 10.091, "c": 3.237}, "sites": [["Cd", "4g", 0.057, 0.3233, 0], ["Sn", "2b", 0, 0, 0.5], ["O", "4g", 0.2327, 0.041, 0], ["O", "4h", 0.1379, 0.8098, 0.5]], "relaxed_in": "LAK", "starting_structure": "a measured one from the Crystallography Open Database", "before_relaxation": {"space_group": "Pbam", "cell": {"a": 5.546, "b": 9.888, "c": 3.193}, "sites": [["Cd", "4g", 0.058, 0.32, 0], ["Sn", "2b", 0, 0, 0.5], ["O", "4g", 0.21, 0.05, 0], ["O", "4h", 0.13, 0.81, 0.5]]}}, "values": {"volume_Å3_per_atom": 13.17, "density_g_per_cm3": 7.34, "formation_energy_eV_per_atom": -1.603, "band_gap_eV": 1.17, "least_direct_gap_eV": 1.19, "magnetic_order": "none"}, "measured": ["Measured at an unlisted temperature: a = 5.546 Å, b = 9.888 Å and c = 3.193 Å (Trömel, Zeitschrift für anorganische und allgemeine Chemie 371, 237, 1969; COD 1522049). The relaxed volume is 5.3% larger. In the measured cell, the relaxed fractional coordinates put every atom within 0.16 Å of its measured place."], "notes_on_the_results": {"notes": ["Relaxed Cd₂SnO₄: space group Pbam, 14 atoms in the primitive cell, 13.17 Å³ per atom, 7.34 g/cm³", "Neighbours: Cd has 6 O (1 at 2.29, 4 at 2.37 and 1 at 2.50 Å) [CdO₆ trigonal prism]. Sn has 6 O (2 at 2.07 and 4 at 2.12 Å) [SnO₆ octahedron, angles 81 to 99°]. O1 has 2 Sn at 2.12 Å and 2 Cd at 2.29 and 2.50 Å. O2 has 1 Sn at 2.07 Å and 4 Cd at 2.37 Å. The shortest Cd–Cd distance is 3.19 Å, Sn–Sn 3.24 Å and Cd–Sn 3.47 Å.", "DFT ends in this structure both from the starting structure and from a learned potential's guess.", "Formation energy: −1.603 eV per atom, from hcp Cd (space group P6_3/mmc), grey Sn (space group Fd-3m) and O₂ molecules.", "Magnetism: no moments survive from a start with parallel spins.", "Band gap (LAK): 1.17 eV, indirect, from the zone-boundary point k = (0, 0, 0.5) to Γ. The least direct gap is 1.19 eV, at Γ. Here k is in the reciprocal axes of the conventional cell."]}, "run_times": {"this_calculation": ["VASP, LAK single point, 3 runs (14 atoms): from 4.2 min (24 k-points, spin-polarised, light settings) to 5.0 min (112 k-points) on 4 vCPUs (AMD EPYC), summing to 14 min.", "The learned potential PET-OMat, finite-difference Hessian to precondition DFT's relaxation, 2 runs (14 atoms): 10 s each on 4 vCPUs (AMD EPYC).", "VASP, LAK relaxation, 2 runs (14 atoms, 24 k-points): 10 min (5 steps) and 12 min (7 steps) on 4 vCPUs (AMD EPYC).", "VASP, LAK single point with band energies (14 atoms, 60 k-points, bands at 115 k-points): 14 min on 4 vCPUs (AMD EPYC).", "Together these used 3.4 vCPU-hours."]}}